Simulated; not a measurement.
{"formula": "ScAl7N8", "space_group": "Cm", "property": "a dopant's or impurity's charge states, levels and formation energy", "of": {"defect": "interstitial Ru"}, "series": ["Guests between the atoms in ScAl7N8 (Cm)", "Ru between the atoms in different crystals"], "results": {"r²SCAN": {"method": {"name": "r²SCAN supercell at one k-point, searched from several starting structures in PBEsol, corrected for its size, and set against HSE06's band edges, with the energies of the states that are stable or nearly so from a larger supercell of 128 atoms", "program": "VASP 6.6.1 for the supercells and the alignment of the band edges, and our DFT code for the host's permittivities, gap in HSE06 and competing phases, with our own scripts for the search, the relaxations and the size correction", "known_error": "As it's run here, against 10 measured levels of interstitials (all in Si or Ge), this method was 0.08 eV off on average, or 7% of the gap (18% at worst), where guessing mid-gap is 27% off. Any that it didn't find in the gap (2) count as at its edge. That passed our mark. As it's run here, against 33 measured levels of 4d and 5d metals on a site (21 in Si or Ge), this method was 0.18 eV off on average, or 14% of the gap (35% at worst), and mostly too high, where guessing mid-gap is 26% off. Any that it didn't find in the gap (5) count as at its edge. That passed our mark. The tests of the method as it's run here weren't blind: the calculation, and our rules for which values count, were refined after results on those cases had been seen, though nothing was fitted to them. Formation energies were checked only for 8 interstitial 3d metals in Si, and were 0.43 eV (16%) from measured ones on average, and mostly too low.", "formation_energies": "They are VASP's, all lowered by 0.14 eV, which is our DFT code's difference from it on single points at a charge of +2, each with its own elements. That is because VASP's PAW files here are lighter."}, "values": {"host_band_gap_in_HSE06_eV": 5.35, "stable_charges": [3, 2, 1, 0, -1, -2], "transition_levels": [{"charges": "+3/+2", "above_valence_band_eV": 1.21, "below_conduction_band_eV": 4.14}, {"charges": "+2/+1", "above_valence_band_eV": 3.14, "below_conduction_band_eV": 2.2}, {"charges": "+1/0", "above_valence_band_eV": 3.57, "below_conduction_band_eV": 1.77}, {"charges": "0/-1", "above_valence_band_eV": 3.64, "below_conduction_band_eV": 1.71}, {"charges": "-1/-2", "above_valence_band_eV": 4.36, "below_conduction_band_eV": 0.98}], "formation_energy_with_fermi_level_at_valence_band_top_eV": {"+4": -0.24, "+3": -0.34, "+2": 0.87, "+1": 4.01, "0": 7.58, "-1": 11.22, "-2": 15.58}, "formation_energy_with_fermi_level_in_mid_gap_eV": 6.21, "growth_for_these_energies": {"favours_the_defect": "most", "chemical_potentials_from_elements_at_0_K_eV": {"Ru": 0.0}, "in_equilibrium_with": ["elemental Ru"]}, "unpaired_electrons": {"+3": 1, "+2": 0, "+1": 1, "0": 2, "-1": 1, "-2": 0}, "capture_of_a_carrier": {"charge_before": 1, "captures": "hole", "zero_phonon_line_eV": 3.14, "relaxation_energy_eV": 1.31, "mean_phonon_energy_meV": null, "huang_rhys_factor": null, "classical_barrier_to_nonradiative_capture_eV": null, "emission_peak_if_radiative_eV": 1.83, "emission_width_at_300_K_eV": null}}, "bader_charges": {"method": "Bader's partition of r²SCAN's density in our DFT code, on VASP's structures and spins, in units of e. They are usually much smaller than formal charges.", "by_the_cell's_charge": {"+3": {"guest": 0.75, "nearest_neighbours": [{"element": "Al", "count": 3, "mean_charge": 2.49, "in_the_perfect_crystal": 2.5}, {"element": "N", "count": 6, "mean_charge": -2.13, "in_the_perfect_crystal": -2.39}]}, "+2": {"guest": 0.41, "nearest_neighbours": [{"element": "Al", "count": 3, "mean_charge": 2.48, "in_the_perfect_crystal": 2.5}, {"element": "N", "count": 6, "mean_charge": -2.19, "in_the_perfect_crystal": -2.39}]}, "+1": {"guest": 0.04, "nearest_neighbours": [{"element": "Sc", "count": 1, "mean_charge": 1.82, "in_the_perfect_crystal": 1.87}, {"element": "Al", "count": 4, "mean_charge": 2.49, "in_the_perfect_crystal": 2.5}, {"element": "N", "count": 5, "mean_charge": -2.26, "in_the_perfect_crystal": -2.44}]}, "0": {"guest": -0.51, "nearest_neighbours": [{"element": "Al", "count": 2, "mean_charge": 2.46, "in_the_perfect_crystal": 2.5}, {"element": "N", "count": 2, "mean_charge": -2.16, "in_the_perfect_crystal": -2.5}]}, "−1": {"guest": -1.0, "nearest_neighbours": [{"element": "Al", "count": 2, "mean_charge": 2.45, "in_the_perfect_crystal": 2.5}, {"element": "N", "count": 2, "mean_charge": -2.22, "in_the_perfect_crystal": -2.5}]}, "−2": {"guest": -1.47, "nearest_neighbours": [{"element": "Al", "count": 2, "mean_charge": 2.44, "in_the_perfect_crystal": 2.5}, {"element": "N", "count": 2, "mean_charge": -2.26, "in_the_perfect_crystal": -2.5}]}}}, "second_code": {"method": "Our DFT code repeated the stable states in r²SCAN as single points on VASP's structures and spins, with its own PAW files and its own energies of the elements. It then searched each for a lower electronic state, with the spin free and the atoms held. The structures, the band edges, any change in a larger supercell and any hydrogen-like estimate are taken from the first calculation, so those aren't checked.", "levels_above_valence_band": {"(+3/+2)": {"VASP_eV": 1.21, "dft_eV": 1.18, "difference_as_percent_of_the_gap": -0.4}, "(+2/+1)": {"VASP_eV": 3.14, "dft_eV": 3.19, "difference_as_percent_of_the_gap": 0.9}, "(+1/0)": {"VASP_eV": 3.57, "dft_eV": 3.58, "difference_as_percent_of_the_gap": 0.2}, "(0/−1)": {"VASP_eV": 3.64, "dft_eV": 3.63, "difference_as_percent_of_the_gap": -0.2}, "(−1/−2)": {"VASP_eV": 4.36, "dft_eV": 4.36, "difference_as_percent_of_the_gap": -0.1}}, "formation_energy_from_the_elements_in_mid_gap": {"VASP_eV": 6.35, "dft_eV": 6.21, "difference_as_percent": -2.1}, "search_by_charge": {"+3": "It found no state more than 0.05 eV lower.", "+2": "It found no state more than 0.05 eV lower.", "+1": "It found no state more than 0.05 eV lower.", "0": "It found no state more than 0.05 eV lower.", "−1": "It found no state more than 0.05 eV lower.", "−2": "It found no state more than 0.05 eV lower."}}, "g0w0": {"method": "Our DFT code ran G₀W₀ from r²SCAN, without spin–orbit coupling, on the host's own cell, with a k-mesh of 3×3×3, and on the defect's closed shells, with the supercell's 64 sites and one k-point. A closed shell's quasiparticle gives the level with the atoms held, and our own code corrects that for the cell's size, taking its charge as a point. VASP's energy of the relaxation that follows is added where an electron leaves, and subtracted where one arrives. A level that takes several electrons at once is the mean of its steps. These levels weren't converged in the cell's size or checked against measurements, and a d or f level can depend strongly on the functional from which G₀W₀ starts.", "host's_gap_eV": 5.98, "levels": {"(+3/+2)": {"r²SCAN's_level_as_percent_of_HSE06's_gap": 23, "G₀W₀'s_level_above_its_valence_band_eV": 1.31, "as_percent_of_its_gap": 22, "steps": [{"from_charge": 2, "to_charge": 3, "G₀W₀'s_level_with_the_atoms_held_eV": 0.38, "r²SCAN's_relaxation_energy_eV": 0.83, "change_in_a_larger_supercell_eV": 0.1}]}, "(+2/+1)": {"r²SCAN's_level_as_percent_of_HSE06's_gap": 59, "G₀W₀'s_level_above_its_valence_band_eV": 3.37, "as_percent_of_its_gap": 56, "steps": [{"from_charge": 2, "to_charge": 1, "G₀W₀'s_level_with_the_atoms_held_eV": 4.92, "r²SCAN's_relaxation_energy_eV": 1.71, "change_in_a_larger_supercell_eV": 0.17}]}, "(−1/−2)": {"r²SCAN's_level_as_percent_of_HSE06's_gap": 82, "G₀W₀'s_level_above_its_valence_band_eV": 4.69, "as_percent_of_its_gap": 78, "steps": [{"from_charge": -2, "to_charge": -1, "G₀W₀'s_level_with_the_atoms_held_eV": 3.85, "r²SCAN's_relaxation_energy_eV": 0.67, "change_in_a_larger_supercell_eV": 0.17}]}}}}, "HSE06": {"method": {"name": "HSE06 supercell at one k-point, with the atoms relaxed from where r²SCAN left them after a search in PBEsol, and corrected for its size, with r²SCAN's changes of energy in a larger supercell of 128 atoms", "program": "Our DFT code, after the semilocal runs in VASP 6.6.1, with our own scripts for the search, the relaxations and the size correction", "known_error": "As it's run here, against 9 measured levels of interstitials (all in Si or Ge), this method was 0.13 eV off on average, or 12% of the gap (28% at worst), where guessing mid-gap is 26% off. Any that it didn't find in the gap (2) count as at its edge. That missed our pass mark, since it lacked over a fifth of the levels. It gave no value for 1 more. As it's run here, against 33 measured levels of 4d and 5d metals on a site (21 in Si or Ge), this method was 0.12 eV off on average, or 10% of the gap (32% at worst), and mostly too high, where guessing mid-gap is 26% off. Any that it didn't find in the gap (6) count as at its edge. That passed our mark. The tests of the method as it's run here weren't blind: the calculation, and our rules for which values count, were refined after results on those cases had been seen, though nothing was fitted to them."}, "values": {"host_band_gap_eV": 5.35, "stable_charges": [3, 2, 1, 0, -1, -2], "transition_levels": [{"charges": "+3/+2", "above_valence_band_eV": 0.97, "below_conduction_band_eV": 4.37}, {"charges": "+2/+1", "above_valence_band_eV": 3.26, "below_conduction_band_eV": 2.08}, {"charges": "+1/0", "above_valence_band_eV": 3.58, "below_conduction_band_eV": 1.77}, {"charges": "0/-1", "above_valence_band_eV": 3.61, "below_conduction_band_eV": 1.74}, {"charges": "-1/-2", "above_valence_band_eV": 4.42, "below_conduction_band_eV": 0.93}], "capture_of_a_carrier": {"charge_before": 1, "captures": "hole", "zero_phonon_line_eV": 3.26, "relaxation_energy_eV": 1.56, "mean_phonon_energy_meV": null, "huang_rhys_factor": null, "classical_barrier_to_nonradiative_capture_eV": null, "emission_peak_if_radiative_eV": 1.71, "emission_width_at_300_K_eV": null}}}, "DD-RSH-CAM": {"method": {"name": "DD-RSH-CAM supercell at one k-point, with the atoms relaxed from where r²SCAN left them after a search in PBEsol, and corrected for its size, with r²SCAN's changes of energy in a larger supercell of 128 atoms", "program": "Our DFT code, after the semilocal runs in VASP 6.6.1, with our own scripts for the search, the relaxations and the size correction", "known_error": "As it's run here, against 9 measured levels of interstitials (all in Si or Ge), this method was 0.23 eV off on average, or 20% of the gap (54% at worst), and mostly too high, where guessing mid-gap is 26% off. Any that it didn't find in the gap (2) count as at its edge. That missed our pass mark, since it lacked over a fifth of the levels. It gave no value for 1 more. As it's run here, against 31 measured levels of 4d and 5d metals on a site (21 in Si or Ge), this method was 0.17 eV off on average, or 13% of the gap (32% at worst), and mostly too high, where guessing mid-gap is 25% off. Any that it didn't find in the gap (6) count as at its edge. That passed our mark. It gave no value for 2 more. The tests of the method as it's run here weren't blind: the calculation, and our rules for which values count, were refined after results on those cases had been seen, though nothing was fitted to them."}, "values": {"host_band_gap_eV": 6.0, "stable_charges": [4, 3, 2, 1, 0, -1, -2], "transition_levels": [{"charges": "+4/+3", "above_valence_band_eV": 0.07, "below_conduction_band_eV": 5.93}, {"charges": "+3/+2", "above_valence_band_eV": 1.45, "below_conduction_band_eV": 4.55}, {"charges": "+2/+1", "above_valence_band_eV": 3.73, "below_conduction_band_eV": 2.28}, {"charges": "+1/0", "above_valence_band_eV": 4.0, "below_conduction_band_eV": 2.0}, {"charges": "0/-1", "above_valence_band_eV": 4.3, "below_conduction_band_eV": 1.71}, {"charges": "-1/-2", "above_valence_band_eV": 5.16, "below_conduction_band_eV": 0.84}], "capture_of_a_carrier": {"charge_before": 1, "captures": "hole", "zero_phonon_line_eV": 3.73, "relaxation_energy_eV": 1.6, "mean_phonon_energy_meV": null, "huang_rhys_factor": null, "classical_barrier_to_nonradiative_capture_eV": null, "emission_peak_if_radiative_eV": 2.12, "emission_width_at_300_K_eV": null}}}}, "agreement": "The functionals r²SCAN, HSE06 and DD-RSH-CAM agree that this defect can turn positive (a donor level) or negative (an acceptor level), but not on its charges: in r²SCAN and HSE06 it is stable at a charge of +3, +2, +1, 0, −1 and −2; in DD-RSH-CAM at +4, +3, +2, +1, 0, −1 and −2. A level counts here however deep it is, and needn't dope the crystal. Of the levels that can be compared, (+3/+2) differs most: r²SCAN, HSE06 and DD-RSH-CAM put it 23%, 18% and 24% of the way up their gaps, and differ by 6% of the gap. These results aren't independent: the hybrids start from r²SCAN's structures and spins, or from each other's, and try no other charge, and r²SCAN takes HSE06's band edges.", "formation_energy_from_the_elements_in_mid_gap": {"about": "The guest comes from its element at 0 K, and any atom that it replaces returns to its own, so no compound limits their chemical potentials. The Fermi level is in the middle of HSE06's gap, and each method has its own lowest charge there. The elements have r²SCAN's structures and magnetic orders in each method, but for weak moments and moves worth under 0.05 eV, and any change that r²SCAN found in a larger supercell is added in each. Unless it's noted otherwise, the r²SCAN and rev-vdW-DF2 values are VASP's, shifted by our DFT code's difference from it on single points in r²SCAN. The HSE06 value comes from the same code and supercells as its levels, with no dispersion forces. The rev-vdW-DF2 value comes from single points in VASP on r²SCAN's structures and spins, at each charge within 0.5 eV of the lowest in r²SCAN. HSE06's and rev-vdW-DF2's formation energies haven't been checked against measurements. HSE06's value rests on elemental Ru, and a hybrid is poorly suited to a metal with partly filled d bands.", "r²SCAN": {"program": "VASP, shifted towards our DFT code", "charge": 2, "energy_eV": 6.21}, "HSE06": {"program": "our DFT code", "charge": 2, "energy_eV": 5.52, "by_charge_with_fermi_level_at_valence_band_top_eV": {"+3": -0.8, "+2": 0.17, "+1": 3.44, "0": 7.01, "−1": 10.62, "−2": 15.04}}, "rev-vdW-DF2": {"program": "VASP, shifted towards our DFT code", "charge": 2, "energy_eV": 6.34}, "agreement": {"on_the_sign": "they agree", "spread_eV": 0.82, "spread_as_percent_of_the_mean_size": 14}}, "explaining_quantities": {"about": "These are for the first supercell, and the charges that came out stable, except those whose energy is only an estimate. Each functional relaxes from the last one's structure, and stops once it's predicted to gain under 8 meV more (16 in r²SCAN, after its first step), so distances may be a few hundredths of an Å off its own minimum, or still the last one's. One k-point can split bonds that should be equal, by as much as 6% for a soft centre in a narrow gap, and so a splitting of that size doesn't show a real distortion. A guest's move off its site may be false too. Orbitals are Kohn–Sham ones at the supercell's one k-point, which misses the band edges, and count from that functional's own valence-band top with no correction for the cell's charge, so they aren't transition levels. The nearest atoms needn't all be bonded.", "host_band_edges_on_r²SCAN's_structure_with_the_mean_potentials_aligned": {"r²SCAN": {"valence_band_top_eV": 0.0, "conduction_band_bottom_eV": 4.67}, "HSE06": {"valence_band_top_eV": -0.62, "conduction_band_bottom_eV": 4.72}}, "host_static_permittivity_in_r²SCAN_principal_values": [8.4, 8.5, 10.1], "r²SCAN": {"moments_and_shares": "within VASP's atomic spheres", "by_charge": {"+3": {"nearest_atoms_Å": {"N": [1.97, 2.08, 2.08, 2.23, 2.23, 2.25], "Al": [2.3, 2.3, 2.4]}, "largest_move_of_a_host_atom_Å": 0.84, "the_cell's_moment_μB": 1, "moment_on_the_guest_μB": 0.66, "highest_filled_orbital": {"eV": 0.51, "percent_on_the_guest": 62}, "lowest_empty_orbital": {"eV": 1.52, "percent_on_the_guest": 68}}, "+2": {"nearest_atoms_Å": {"N": [2.07, 2.07, 2.08, 2.18, 2.24, 2.24], "Al": [2.25, 2.25, 2.25]}, "largest_move_of_a_host_atom_Å": 0.32, "the_cell's_moment_μB": 0, "highest_filled_orbital": {"eV": 1.15, "percent_on_the_guest": 75}, "lowest_empty_orbital": {"eV": 4.29, "percent_on_the_guest": 58}}, "+1": {"nearest_atoms_Å": {"N": [2.26, 2.27, 2.28, 2.29, 2.3, 2.83], "Al": [2.34, 2.36, 2.51, 2.56, 2.79], "Sc": [2.4]}, "largest_move_of_a_host_atom_Å": 0.9, "the_cell's_moment_μB": 1, "moment_on_the_guest_μB": 0.71, "highest_filled_orbital": {"eV": 2.07, "percent_on_the_guest": 62}, "lowest_empty_orbital": {"eV": 3.47, "percent_on_the_guest": 70}}, "0": {"nearest_atoms_Å": {"N": [1.98, 1.99], "Al": [2.24, 2.33]}, "largest_move_of_a_host_atom_Å": 1.14, "the_cell's_moment_μB": 2, "moment_on_the_guest_μB": 1.52, "highest_filled_orbital": {"eV": 1.63, "percent_on_the_guest": 80}, "lowest_empty_orbital": {"eV": 2.8, "percent_on_the_guest": 78}}, "-1": {"nearest_atoms_Å": {"N": [2.03, 2.04], "Al": [2.18, 2.3]}, "largest_move_of_a_host_atom_Å": 1.09, "the_cell's_moment_μB": 1, "moment_on_the_guest_μB": 0.81, "highest_filled_orbital": {"eV": 2.48, "percent_on_the_guest": 77}, "lowest_empty_orbital": {"eV": 3.22, "percent_on_the_guest": 78}}, "-2": {"nearest_atoms_Å": {"N": [2.06, 2.14], "Al": [2.18, 2.29, 2.53]}, "largest_move_of_a_host_atom_Å": 1.08, "the_cell's_moment_μB": 0, "highest_filled_orbital": {"eV": 2.68, "percent_on_the_guest": 79}, "lowest_empty_orbital": {"eV": 4.76, "percent_on_the_guest": 19}}}}, "HSE06": {"moments_and_shares": "Hirshfeld's and Voronoi's, in our DFT code", "by_charge": {"+3": {"nearest_atoms_Å": {"N": [1.95, 2.06, 2.06, 2.21, 2.21, 2.24], "Al": [2.31, 2.31, 2.42]}, "largest_move_of_a_host_atom_Å": 0.84, "the_cell's_moment_μB": 1, "moment_on_the_guest_μB": 0.65, "highest_filled_orbital": {"eV": 0.41, "percent_on_the_guest": 42}, "lowest_empty_orbital": {"eV": 2.65, "percent_on_the_guest": 55}}, "+2": {"nearest_atoms_Å": {"N": [2.06, 2.06, 2.06, 2.17, 2.22, 2.22], "Al": [2.24, 2.24, 2.25]}, "largest_move_of_a_host_atom_Å": 0.32, "the_cell's_moment_μB": 0, "highest_filled_orbital": {"eV": 1.0, "percent_on_the_guest": 57}, "lowest_empty_orbital": {"eV": 5.45, "percent_on_the_guest": 37}}, "+1": {"nearest_atoms_Å": {"N": [2.24, 2.25, 2.27, 2.28, 2.28, 2.8], "Al": [2.36, 2.36, 2.51, 2.57, 2.78], "Sc": [2.4]}, "largest_move_of_a_host_atom_Å": 0.9, "the_cell's_moment_μB": 1, "moment_on_the_guest_μB": 0.67, "highest_filled_orbital": {"eV": 2.08, "percent_on_the_guest": 47}, "lowest_empty_orbital": {"eV": 4.65, "percent_on_the_guest": 53}}, "0": {"nearest_atoms_Å": {"N": [1.97, 1.97], "Al": [2.24, 2.32]}, "largest_move_of_a_host_atom_Å": 1.14, "the_cell's_moment_μB": 2, "moment_on_the_guest_μB": 1.46, "highest_filled_orbital": {"eV": 1.7, "percent_on_the_guest": 43}, "lowest_empty_orbital": {"eV": 3.97, "percent_on_the_guest": 57}}, "-1": {"nearest_atoms_Å": {"N": [2.02, 2.03], "Al": [2.19, 2.3]}, "largest_move_of_a_host_atom_Å": 1.08, "the_cell's_moment_μB": 1, "moment_on_the_guest_μB": 0.78, "highest_filled_orbital": {"eV": 2.53, "percent_on_the_guest": 56}, "lowest_empty_orbital": {"eV": 4.51, "percent_on_the_guest": 56}}, "-2": {"nearest_atoms_Å": {"N": [2.06, 2.11], "Al": [2.18, 2.3, 2.51]}, "largest_move_of_a_host_atom_Å": 1.06, "the_cell's_moment_μB": 0, "highest_filled_orbital": {"eV": 2.74, "percent_on_the_guest": 59}, "lowest_empty_orbital": {"eV": 5.6, "percent_on_the_guest": 13}}}}, "DD-RSH-CAM": {"moments_and_shares": "Hirshfeld's and Voronoi's, in our DFT code", "by_charge": {"+4": {"nearest_atoms_Å": {"N": [1.84, 2.04, 2.04, 2.18, 2.18, 2.29]}, "largest_move_of_a_host_atom_Å": 0.9, "the_cell's_moment_μB": 2, "moment_on_the_guest_μB": 1.24, "highest_filled_orbital": {"eV": -0.24, "percent_on_the_guest": 14}, "lowest_empty_orbital": {"eV": 2.78, "percent_on_the_guest": 50}}, "+3": {"nearest_atoms_Å": {"N": [1.95, 2.06, 2.06, 2.21, 2.21, 2.23], "Al": [2.3, 2.3, 2.42]}, "largest_move_of_a_host_atom_Å": 0.85, "the_cell's_moment_μB": 1, "moment_on_the_guest_μB": 0.71, "highest_filled_orbital": {"eV": 0.25, "percent_on_the_guest": 37}, "lowest_empty_orbital": {"eV": 3.8, "percent_on_the_guest": 56}}, "+2": {"nearest_atoms_Å": {"N": [2.06, 2.06, 2.06, 2.16, 2.22, 2.22], "Al": [2.23, 2.23, 2.24]}, "largest_move_of_a_host_atom_Å": 0.32, "the_cell's_moment_μB": 0, "highest_filled_orbital": {"eV": 0.78, "percent_on_the_guest": 54}, "lowest_empty_orbital": {"eV": 6.54, "percent_on_the_guest": 18}}, "+1": {"nearest_atoms_Å": {"N": [2.24, 2.25, 2.28, 2.29, 2.29, 2.78], "Al": [2.35, 2.36, 2.51, 2.57, 2.78], "Sc": [2.4]}, "largest_move_of_a_host_atom_Å": 0.91, "the_cell's_moment_μB": 1, "moment_on_the_guest_μB": 0.72, "highest_filled_orbital": {"eV": 1.95, "percent_on_the_guest": 44}, "lowest_empty_orbital": {"eV": 5.93, "percent_on_the_guest": 50}}, "0": {"nearest_atoms_Å": {"N": [1.96, 1.98], "Al": [2.24, 2.32]}, "largest_move_of_a_host_atom_Å": 1.14, "the_cell's_moment_μB": 2, "moment_on_the_guest_μB": 1.54, "highest_filled_orbital": {"eV": 1.85, "percent_on_the_guest": 44}, "lowest_empty_orbital": {"eV": 5.23, "percent_on_the_guest": 54}}, "-1": {"nearest_atoms_Å": {"N": [2.02, 2.05], "Al": [2.18, 2.29]}, "largest_move_of_a_host_atom_Å": 1.08, "the_cell's_moment_μB": 1, "moment_on_the_guest_μB": 0.83, "highest_filled_orbital": {"eV": 2.61, "percent_on_the_guest": 54}, "lowest_empty_orbital": {"eV": 5.8, "percent_on_the_guest": 51}}, "-2": {"nearest_atoms_Å": {"N": [2.06, 2.11], "Al": [2.17, 2.28, 2.5]}, "largest_move_of_a_host_atom_Å": 1.04, "the_cell's_moment_μB": 0, "highest_filled_orbital": {"eV": 2.85, "percent_on_the_guest": 54}, "lowest_empty_orbital": {"eV": 6.55, "percent_on_the_guest": 14}}}}}, "structure": {"host": {"relaxed_in": "r²SCAN", "relaxed_by": "our DFT code", "cell": {"a": 10.037, "b": 6.322, "c": 7.426, "beta": 132.42}, "sites": [["Sc", "2a", 0, 0, 0], ["Al", "2a", 0.0914, 0, 0.6677], ["Al", "2a", 0.5068, 0, 0.0055], ["Al", "2a", 0.5827, 0, 0.6645], ["Al", "4b", 0.2545, 0.253, 0.5017], ["Al", "4b", 0.3413, 0.2476, 0.1728], ["N", "2a", 0.2063, 0, 1.0004], ["N", "2a", 0.2828, 0, 0.6684], ["N", "2a", 0.7005, 0, 0.0034], ["N", "2a", 0.7621, 0, 0.6476], ["N", "4b", 0.0329, 0.2643, 0.1804], ["N", "4b", 0.4455, 0.2523, 0.5034]], "starting_structure": "an ordered model of a disordered alloy, made by putting other elements into a structure from the Materials Project or the Crystallography Open Database and relaxing it with the learned potential PET-OMat"}, "defect_in_r²SCAN": {"supercell_vectors_Å": [[-5.012, 6.322, 5.48], [5.012, 6.322, -5.48], [-5.026, 6.322, -5.484]], "the_16_nearest_atoms_from_the_guest_by_charge_Å": {"+3": [["N", 1.33, 0.0, 1.46], ["N", 1.11, 1.46, -0.98], ["N", 1.11, -1.46, -0.98], ["N", -1.36, 1.61, 0.73], ["N", -1.36, -1.61, 0.73], ["N", -1.18, 0.0, -1.92], ["Al", -0.88, -1.77, -1.17], ["Al", -0.88, 1.77, -1.17], ["Al", -1.58, 0.0, 1.8], ["Al", 1.92, -1.66, 0.77], ["Al", 1.92, 1.66, 0.77], ["Al", 1.85, 0.0, -2.05], ["Al", -0.68, 3.18, 1.66], ["Al", -0.68, -3.18, 1.66], ["N", 1.22, 3.15, 1.64], ["N", 1.22, -3.15, 1.64]], "+2": [["N", 1.13, 0.0, 1.74], ["N", 1.16, -1.49, -0.87], ["N", 1.16, 1.49, -0.87], ["N", -1.17, 0.0, -1.84], ["N", -1.28, 1.59, 0.9], ["N", -1.29, -1.59, 0.9], ["Al", -0.86, -1.79, -1.04], ["Al", -0.86, 1.8, -1.04], ["Al", -0.9, 0.0, 2.07], ["Al", 1.86, -1.62, 0.93], ["Al", 1.86, 1.62, 0.93], ["Al", 1.88, 0.0, -1.9], ["Al", -3.22, 1.6, 0.9], ["Al", -3.22, -1.59, 0.9], ["Al", -0.65, -3.18, 1.8], ["Al", -0.65, 3.18, 1.81]], "+1": [["N", -1.49, 1.25, -1.15], ["N", 1.06, -0.31, -1.98], ["N", 1.73, 1.28, 0.77], ["N", 1.16, -1.83, 0.75], ["N", -1.51, -0.27, 1.71], ["Al", -1.75, 1.35, 0.79], ["Al", -0.95, -0.41, -2.12], ["Sc", -1.06, -2.04, 0.7], ["Al", 1.8, 1.33, -1.13], ["Al", 1.84, -0.34, 1.75], ["Al", 1.72, -1.91, -1.08], ["N", -1.59, -1.96, -1.28], ["Al", -0.82, -0.31, 3.44], ["Al", -0.85, 2.85, -2.01], ["N", 1.06, 2.84, -2.0], ["N", 1.09, -0.32, 3.48]], "0": [["N", 1.82, -0.12, 0.78], ["N", -1.55, -0.11, -1.24], ["Al", -1.88, -0.16, 1.2], ["Al", 1.9, -0.16, -1.33], ["Al", -0.82, 1.53, -2.02], ["Al", -0.79, -1.75, -2.0], ["N", 1.16, 1.48, -2.06], ["Al", 1.86, 1.51, 1.75], ["N", 1.17, -1.77, -2.07], ["Sc", -0.81, 2.81, 0.76], ["N", -1.77, 1.48, 1.98], ["Al", 1.85, -1.75, 1.74], ["N", -1.78, -1.78, 2.0], ["Sc", -0.81, -3.09, 0.78], ["N", 1.29, 3.0, 0.78], ["N", -1.51, 3.02, -1.15]], "-1": [["N", 1.88, -0.21, 0.75], ["N", -1.55, -0.2, -1.31], ["Al", -1.81, -0.23, 1.2], ["Al", 1.88, -0.25, -1.3], ["Al", -0.81, 1.42, -2.03], ["N", 1.18, 1.41, -2.09], ["Al", -0.78, -1.8, -2.01], ["Al", 1.84, 1.4, 1.72], ["Sc", -0.79, 2.67, 0.74], ["N", 1.18, -1.87, -2.09], ["N", -1.8, 1.42, 2.0], ["Al", 1.85, -1.81, 1.71], ["N", -1.8, -1.87, 2.0], ["N", 1.31, 2.92, 0.76], ["Sc", -0.8, -3.14, 0.76], ["N", -1.51, 2.94, -1.17]], "-2": [["N", 1.91, -0.34, 0.71], ["N", -1.59, -0.31, -1.39], ["Al", -1.81, -0.36, 1.16], ["Al", 1.85, -0.36, -1.31], ["Al", -0.83, 1.3, -2.01], ["Sc", -0.75, 2.47, 0.68], ["Al", 1.79, 1.28, 1.65], ["N", 1.19, 1.32, -2.12], ["Al", -0.79, -1.88, -2.01], ["N", -1.83, 1.29, 1.99], ["N", 1.17, -1.97, -2.12], ["Al", 1.85, -1.91, 1.67], ["N", 1.35, 2.86, 0.72], ["N", -1.83, -1.99, 1.98], ["Sc", -0.8, -3.22, 0.73], ["N", -1.54, 2.85, -1.21]]}}}, "notes": {"on all the methods": ["Charges from +4 to −4 were calculated, in a supercell of 64 atoms whose images lie 9.8 Å apart. There, at one mean-value k-point, away from Γ, VASP relaxed 239 defect structures with PBEsol, and then, with r²SCAN, the best at each charge that the defect held. A relaxation stops, often at its first step in the second functional, once it is predicted to gain under 4 meV more in the first or 8 meV in the second (16 after its first step), and that gain is counted. One that runs out of steps may have up to 50 meV left. The size correction (after Kumagai and Oba) uses a static permittivity of 8.4 to 10.1 by axis. Of the structures in PBEsol, 108 began from random places, at charges of +4, +3, +2, +1, 0, −1, −2, −3 and −4. Where PBEsol left other forms near the best there, the lowest few were relaxed in r²SCAN too. Last, ten in PBEsol began from the best structure of a nearby charge. That stage, with its finds carried to nearby charges, lowered the first supercell's own state by 0.12 eV at 0, 0.12 eV at −1, 1.08 eV at −2 and 0.17 eV at −3. Since the first supercell's size can decide between close structures, five more of them, at charges of 0, −1 and −2, were relaxed in r²SCAN in a larger one too. No clearly lower state came of that.", "Only its likeliest places and some random ones were calculated, so a lower one may have been missed.", "A guest that takes a host atom's site, and leaves that atom between the others, can count as this defect too, but the search often misses such forms. The values aren't compared with those of the two as separate defects, which may cost less.", "At a charge of −1 and −2 the larger supercell changed the energy by far more than is usual, so the two cells may have relaxed to different structures, and the energies and levels there are less sure.", "Only the nearest neighbours are listed, so longer bonds may be left out.", "Every value leaves out spin–orbit coupling, which in r²SCAN hardly changes the host's gap.", "The host was relaxed with its symmetry kept. On a coarser k-mesh that both codes took, VASP's gap with the supercell's PAW files differs from our DFT code's in HSE06 by −0.011 eV (−0.2%), and in DD-RSH-CAM by −0.051 eV (−0.8%). The conduction-band bottom is set by our DFT code's gap, so depths below it from VASP's cells would change by as much against VASP's own.", "DD-RSH-CAM's share of exact exchange comes from the electronic permittivity in r²SCAN, and wasn't made self-consistent. Fitted to the screening in the random-phase approximation on r²SCAN's bands, its inverse range is 1.42 Å⁻¹.", "The search can still miss a lower structure. In 91 settled defects of a random sample, twelve further random starting structures at each charge that they held lowered the least energy at some Fermi level by over 0.1 eV in 11, in r²SCAN's first supercell. The median of those falls was 0.4 eV (17% of the gap), and the largest 1.9 eV. Counting unstable charges too, 27 of 424 states fell by over 0.1 eV. This record's values include no such further random structures.", "At a charge of 0, −1 and −3, the stage with random starts replaced the search's earlier state, for a gain of under 0.5 eV. That earlier state may not have gone on to any larger supercell or hybrid, where it could be the lower. ", "To scale any error here, 0.1 eV is 1.9% of this crystal's gap in HSE06. The tests and other runs of ours that the methods' notes cite mostly used earlier builds of the programs."], "on r²SCAN": ["Aligned by the mean electrostatic potential, HSE06's valence-band top lies 0.62 eV below r²SCAN's, and its conduction-band bottom 0.05 eV above r²SCAN's, whose gap is 4.67 eV with the supercell's settings. Unless it is said below, a deep level stays put while those edges move, so its depth changes by that edge's shift.", "With r²SCAN, VASP also relaxed the states that are stable or nearly so in a larger supercell, of 128 atoms whose images lie 11.9 Å apart, and corrected them likewise. That changed their energies by −0.23 eV at +4, −0.15 eV at +3, −0.05 eV at +2, +0.11 eV at +1, +0.42 eV at 0, +0.59 eV at −1 and +0.76 eV at −2. The results include those changes, while the structures and the relaxation that follows a capture are the first cell's. Any other charge takes the change of the nearest one that was repeated. Counting from the valence-band top, the first cell alone gave (+3/+2) at 1.11 eV; (+2/+1) at 2.98 eV; (+1/0) at 3.27 eV; (0/−1) at 3.47 eV; (−1/−2) at 4.19 eV. A still larger cell might move (+2/+1), (+1/0), (0/−1) and (−1/−2) by up to as much again, either way.", "At a charge of +2, it has 6 N at 2.07 to 2.24 Å and 3 Al at 2.25 Å. At a charge of +1, with one unpaired electron and 76% of the atoms' spin on one Ru, it has 5 N at 2.26 to 2.30 Å, 4 Al at 2.34 to 2.56 Å and 1 Sc at 2.40 Å, and one Al atom has moved 0.9 Å away from it. At a charge of +3, with one unpaired electron and 71% of the atoms' spin on one Ru, it has 6 N at 1.97 to 2.25 Å and 3 Al at 2.30 to 2.40 Å, and one Al atom has moved 0.8 Å away from it. At a charge of 0, with two unpaired electrons and 82% of the atoms' spin on one Ru, it has 2 N at 1.99 Å and 2 Al at 2.24 to 2.33 Å, and one Al atom has moved 1.1 Å away from it. At a charge of −1, with one unpaired electron and 84% of the atoms' spin on one Ru, it has 2 N at 2.04 Å and 2 Al at 2.18 to 2.30 Å, and one Al atom has moved 1.1 Å away from it.", "At a charge of +1 the defect can capture a hole from the valence-band top, which frees 3.14 eV. The atoms then rearrange, by 38.5 amu^½ Å in mass-weighted distance, and give 1.31 eV to phonons, so the emission peaks at 1.83 eV. Of that relaxation, 0.11 eV is the correction for the cell's size, mostly for the ions' polarisation beyond it. The motion and its forces are only those within the cell. An atom moves by 1.5 Å or more, even to the nearest copy of the final structure. Any error in HSE06's gap passes into these energies. So this capture's relaxation probably includes a step from one well to another, which one pair of parabolas doesn't describe, and no phonon energy, Huang–Rhys factor, barrier or width is given. This isn't the light of a transition within Ru's own d or f shells, which wasn't calculated. The hole is taken from its band's edge, though by this method it first traps itself in this crystal, by 0.40 eV, which would lower the zero-phonon line by as much. In our tests of an earlier version of this method in GaN, emission peaks were 0.15 to 0.9 eV too low, or 4 to 26% of its gap.", "Where Ru has a partly filled d or f shell, its levels are less sure, since r²SCAN misplaces such a shell.", "With the Fermi level at the valence-band top, the formation energy is 22.18 eV at a charge of −3 and 27.45 eV at −4. By these runs those charges are never stable, and in a larger cell the defect may not keep them.", "With the Fermi level less than 0.11 eV above the valence-band top its energy is below zero, so it would form until it had pushed the Fermi level back.", "The size correction reaches 5.1 eV in the first supercell, so the energy at a charge of +4, +3 and +2 is less sure. The charge 0 is stable by only 0.04 eV, which is within this method's error, so it may not be stable at all. Its structure at a charge of −2 isn't described here, and may differ by bonds that are broken or made. HSE06 often makes so wide a gap too narrow, by a few tenths of an eV or, in the widest, by over 2 eV, so levels may lie further from one edge or both than is given, and one just inside the true gap may be missed. The edges' error also passes into the formation energies of charged states, and of those with a shallow or localised carrier.", "The chemical potentials rest on energies at 0 K in r²SCAN, by our DFT code, of the elements, the host and any competing phases, each relaxed within its symmetry and searched for lower magnetic states in small cells. Those phases were picked from lists of known and predicted crystals by earlier calculations and learned potentials' estimates, so one may have been missed. Unmeasured cells that seem to be only the host with a little of the guest weren't counted."], "on HSE06": ["Our DFT code then relaxed the perfect cell and ten of the defect's structures in HSE06, on the same lattice. The perfect cell's atoms moved by up to 0.01 Å, which gained 0.01 eV, and the defect's structures were given the same moves beforehand. The valence-band top and the gap of 5.35 eV are HSE06's by our DFT code for the crystal's own cell, whose atoms were relaxed likewise, but on a k-mesh and with its symmetry kept. That hardly changed the gap.", "At each structure's end our DFT code searched for a lower electronic state, with the net spin free. The atoms were held in that search, so it can miss a state that is lower only once they have moved. For the states that count it found none more than 0.03 eV lower.", "With r²SCAN, VASP also relaxed the states that are stable or nearly so in a larger supercell, of 128 atoms whose images lie 11.9 Å apart, and corrected them likewise. That changed their energies by −0.23 eV at +4, −0.15 eV at +3, −0.05 eV at +2, +0.11 eV at +1, +0.42 eV at 0, +0.59 eV at −1 and +0.76 eV at −2. HSE06 wasn't run in that cell, and its energies at those charges are given the same changes. A still larger cell might move a level by up to as much again, either way. Any other charge takes the change of the nearest one that was repeated.", "As the Fermi level rises through the gap, the defect's charge goes from +3 to +2, then +1, then 0, then −1, then −2. (+3/+2) lies 0.97 eV above the valence-band top and 4.37 eV below the conduction-band bottom. (+2/+1) lies 3.26 eV above the valence-band top and 2.08 eV below the conduction-band bottom. (+1/0) lies 3.58 eV above the valence-band top and 1.77 eV below the conduction-band bottom. (0/−1) lies 3.61 eV above the valence-band top and 1.74 eV below the conduction-band bottom. (−1/−2) lies 4.42 eV above the valence-band top and 0.93 eV below the conduction-band bottom.", "Counting from the valence-band top, the study from r²SCAN's energies, in the same gap, has (+3/+2) at 1.21 eV; (+2/+1) at 3.14 eV; (+1/0) at 3.57 eV; (0/−1) at 3.64 eV; (−1/−2) at 4.36 eV.", "At a charge of +2, it has 6 N at 2.06 to 2.22 Å and 3 Al at 2.25 Å. At a charge of +3, with one unpaired electron and 65% of the atoms' spin on one Ru, it has 6 N at 1.95 to 2.24 Å and 2 Al at 2.31 Å, and one Al atom has moved 0.8 Å away from it. At a charge of +1, with one unpaired electron and 67% of the atoms' spin on one Ru, it has 5 N at 2.24 to 2.28 Å, 4 Al at 2.36 to 2.57 Å and 1 Sc at 2.40 Å, and one Al atom has moved 0.9 Å away from it. At a charge of 0, with two unpaired electrons and 73% of the atoms' spin on one Ru, it has 2 N at 1.97 Å and 2 Al at 2.24 to 2.32 Å, and one Al atom has moved 1.1 Å away from it. At a charge of −1, with one unpaired electron and 75% of the atoms' spin on one Ru, it has 2 N at 2.03 Å and 2 Al at 2.19 to 2.30 Å, and one Al atom has moved 1.1 Å away from it.", "The defect's own relaxation in HSE06 gained 0.05 eV at +4, 0.04 eV at +3, 0.01 eV at +2, 0.02 eV at +1, 0.02 eV at 0, 0.03 eV at −1, 0.03 eV at −2, 0.02 eV at −3 and 0.03 eV at −4.", "At a charge of +1 the defect can capture a hole from the valence-band top, which frees 3.26 eV. The atoms then rearrange, by 38.6 amu^½ Å in mass-weighted distance, and give 1.56 eV to phonons, so the emission peaks at 1.71 eV. Of that relaxation, 0.15 eV is the correction for the cell's size, mostly for the ions' polarisation beyond it. The motion and its forces are only those within the cell. An atom moves by 1.5 Å or more, even to the nearest copy of the final structure. Any error in HSE06's gap passes into these energies. So this capture's relaxation probably includes a step from one well to another, which one pair of parabolas doesn't describe, and no phonon energy, Huang–Rhys factor, barrier or width is given. This isn't the light of a transition within Ru's own d or f shells, which wasn't calculated. This hybrid's light, as it's calculated here, wasn't checked against measurement.", "Where Ru has a partly filled d or f shell, its levels are less sure, since its starting structures and spins come from semilocal functionals, and a hybrid too can misplace such a shell.", "The charge 0 is stable by only 0.01 eV, which is within this method's error, so it may not be stable at all. HSE06 often makes so wide a gap too narrow, by a few tenths of an eV or, in the widest, by over 2 eV, so levels may lie further from one edge or both than is given, and one just inside the true gap may be missed."], "on DD-RSH-CAM": ["Our DFT code then relaxed the perfect cell and ten of the defect's structures in DD-RSH-CAM, on the same lattice. The perfect cell's atoms moved by up to 0.01 Å, which gained 0.01 eV, and the defect's structures were given the same moves beforehand. The valence-band top and the gap of 6.00 eV are DD-RSH-CAM's by our DFT code for the crystal's own cell, whose atoms were relaxed likewise, but on a k-mesh and with its symmetry kept. That hardly changed the gap. DD-RSH-CAM's share of exact exchange falls from 100% at short range to 22% at long range, which is the inverse of the crystal's electronic permittivity, and is half way between at 0.3 Å.", "At each structure's end our DFT code searched for a lower electronic state, with the net spin free. The atoms were held in that search, so it can miss a state that is lower only once they have moved. For the states that count it found none more than 0.03 eV lower.", "With r²SCAN, VASP also relaxed the states that are stable or nearly so in a larger supercell, of 128 atoms whose images lie 11.9 Å apart, and corrected them likewise. That changed their energies by −0.23 eV at +4, −0.15 eV at +3, −0.05 eV at +2, +0.11 eV at +1, +0.42 eV at 0, +0.59 eV at −1 and +0.76 eV at −2. DD-RSH-CAM wasn't run in that cell, and its energies at those charges are given the same changes. A still larger cell might move a level by up to as much again, either way. Any other charge takes the change of the nearest one that was repeated.", "As the Fermi level rises through the gap, the defect's charge goes from +4 to +3, then +2, then +1, then 0, then −1, then −2. (+4/+3) lies 0.07 eV above the valence-band top and 5.93 eV below the conduction-band bottom. (+3/+2) lies 1.45 eV above the valence-band top and 4.55 eV below the conduction-band bottom. (+2/+1) lies 3.73 eV above the valence-band top and 2.28 eV below the conduction-band bottom. (+1/0) lies 4.00 eV above the valence-band top and 2.00 eV below the conduction-band bottom. (0/−1) lies 4.30 eV above the valence-band top and 1.71 eV below the conduction-band bottom. (−1/−2) lies 5.16 eV above the valence-band top and 0.84 eV below the conduction-band bottom.", "Counting from the valence-band top, the study from r²SCAN's energies, in HSE06's gap of 5.3 eV, has (+3/+2) at 1.21 eV; (+2/+1) at 3.14 eV; (+1/0) at 3.57 eV; (0/−1) at 3.64 eV; (−1/−2) at 4.36 eV. That puts (+3/+2) 4.14 eV, (+2/+1) 2.20 eV, (+1/0) 1.78 eV, (0/−1) 1.71 eV and (−1/−2) 0.98 eV below HSE06's conduction-band bottom.", "At a charge of +2, it has 6 N at 2.06 to 2.22 Å and 3 Al at 2.23 Å. At a charge of +3, with one unpaired electron and 70% of the atoms' spin on one Ru, it has 6 N at 1.95 to 2.23 Å and 2 Al at 2.30 Å, and one Al atom has moved 0.8 Å away from it. At a charge of +1, with one unpaired electron and 72% of the atoms' spin on one Ru, it has 5 N at 2.24 to 2.29 Å, 4 Al at 2.35 to 2.57 Å and 1 Sc at 2.40 Å, and one Al atom has moved 0.9 Å away from it. At a charge of +4, with two unpaired electrons and 62% of the atoms' spin on one Ru, it has 5 N at 1.84 to 2.18 Å, and one Al atom has moved 0.9 Å away from it. At a charge of 0, with two unpaired electrons and 76% of the atoms' spin on one Ru, it has 2 N at 1.97 Å and 2 Al at 2.24 to 2.32 Å, and one Al atom has moved 1.1 Å away from it.", "The defect's own relaxation in DD-RSH-CAM gained 0.08 eV at +4, 0.06 eV at +3, 0.02 eV at +2, 0.03 eV at +1, 0.03 eV at 0, 0.06 eV at −1, 0.05 eV at −2, 0.04 eV at −3 and 0.04 eV at −4.", "At a charge of +1 the defect can capture a hole from the valence-band top, which frees 3.73 eV. The atoms then rearrange, by 38.7 amu^½ Å in mass-weighted distance, and give 1.60 eV to phonons, so the emission peaks at 2.12 eV. Of that relaxation, 0.16 eV is the correction for the cell's size, mostly for the ions' polarisation beyond it. The motion and its forces are only those within the cell. An atom moves by 1.5 Å or more, even to the nearest copy of the final structure. Any error in DD-RSH-CAM's gap passes into these energies. So this capture's relaxation probably includes a step from one well to another, which one pair of parabolas doesn't describe, and no phonon energy, Huang–Rhys factor, barrier or width is given. This isn't the light of a transition within Ru's own d or f shells, which wasn't calculated. This hybrid's light, as it's calculated here, wasn't checked against measurement.", "Where Ru has a partly filled d or f shell, its levels are less sure, since its starting structures and spins come from semilocal functionals, and a hybrid too can misplace such a shell. That near the valence-band top, and at so high a charge, (+4/+3) may not lie in the gap at all, given the error of the correction for the cell's size.", "In the study in r²SCAN, the last hole at a charge of +4 is bound hardly more deeply, if at all, than one that traps itself in the perfect crystal, which gains 0.40 eV with its self-interaction avoided. So it may belong or pass to the host, and that charge may not be stable.", "The search can miss holes that are trapped on separate anions, and the hybrid was given a further start for them only where its notes say so, on one choice of atoms. So a state with several holes may lie lower than any here, by some tenths of an eV or more, which would move or add levels on the valence band's side."]}, "run_times": ["HSE06 single point, with a search for lower states, in our DFT code, 2 runs (64 to 65 atoms): 113 to 218 s each on 8 vCPUs (AMD EPYC, Intel Xeon).", "HSE06 relaxation, with a search for lower states, in our DFT code, 12 runs (64 to 65 atoms): 65 to 989 s each on 8 vCPUs (AMD EPYC, Intel Xeon).", "HSE06 band edges of the host in our DFT code (16 atoms): 15 s on 16 vCPUs (AMD EPYC).", "HSE06 relaxation of the host's own cell in our DFT code (16 atoms): 73 s on 8 vCPUs (Intel Xeon).", "HSE06 band edges of the host in our DFT code (16 atoms): 43 s on 8 vCPUs (AMD EPYC).", "DD-RSH-CAM single point, with a search for lower states, in our DFT code, 2 runs (64 to 65 atoms): 179 to 198 s each on 8 vCPUs (AMD EPYC, Intel Xeon).", "DD-RSH-CAM relaxation, with a search for lower states, in our DFT code, 12 runs (64 to 65 atoms): 95 to 1,416 s each on 8 vCPUs (AMD EPYC, Intel Xeon).", "DD-RSH-CAM band edges of the host in our DFT code (16 atoms): 23 s on 16 vCPUs (AMD EPYC).", "DD-RSH-CAM relaxation of the host's own cell in our DFT code (16 atoms): 127 s on 8 vCPUs (Intel Xeon).", "DD-RSH-CAM band edges of the host in our DFT code (16 atoms): 192 s on 8 vCPUs (Intel Xeon).", "HSE06 single point of a reference in our DFT code (2 atoms): 31 s on 8 vCPUs (AMD EPYC).", "r²SCAN single point, with a search for lower states, in our DFT code, 7 runs (64 to 65 atoms): 20 to 118 s each on 8 vCPUs (AMD EPYC, Intel Xeon).", "r²SCAN single point of a reference in our DFT code (2 atoms): 7 s on 8 vCPUs (AMD EPYC).", "G₀W₀ of the host in our DFT code (16 atoms): 19 s on 16 vCPUs (AMD EPYC).", "G₀W₀ of a doped supercell in our DFT code, 2 runs (65 atoms): 30 to 72 s each on 16 vCPUs (AMD EPYC)."]}